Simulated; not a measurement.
{"formula": "EuHBr", "space_group": "P4/nmm", "property": "Bader charges", "method": {"name": "r²SCAN, with Bader's analysis of the density", "program": "our DFT code", "known_error": "In our tests on over 100 crystals, our DFT code's and VASP's mean charges of an element differed by 0.01 e in the median, and by about 0.3 e at most, in perchlorates, where our DFT code's match a calculation with all the electrons."}, "notes": ["A Bader charge is not an oxidation state: in a salt it's usually smaller, and in an alloy it also counts how the atoms share the space.", "Our own script averages the atoms' charges, and gives any maximum of the density on a bond between two like atoms of a non-metal or metalloid to those atoms.", "The remaining notes are on the crystal's structure and ground state.", "r²SCAN can make the volume of a compound of divalent Eu 5% too small.", "r²SCAN puts europium's filled 4f states too high, so the real gap may be much wider than r²SCAN's.", "r²SCAN can choose the wrong magnetic order, or give one to a crystal that really has none."], "values": {"mean_charges_e": {"Eu": 1.49, "H": -0.7, "Br": -0.78}, "mean_basin_volumes_Å3": {"Eu": 20.0, "H": 10.1, "Br": 32.1}}, "structure": {"origin_choice": 2, "cell": {"a": 4.138, "c": 7.271}, "sites": [["Eu", "2c", 0.25, 0.25, 0.1841], ["H", "2a", 0.75, 0.25, 0], ["Br", "2c", 0.25, 0.25, 0.6541]], "relaxed_in": "r²SCAN", "starting_structure": "a calculated one from the Open Quantum Materials Database"}, "ground_state": {"method": "r²SCAN", "program": "our DFT code", "energy_above_hull_meV_per_atom": 0, "magnetic_order": "ferromagnetic"}, "run_times": {"this_property": ["Our DFT code, r²SCAN single point with Bader charges (6 atoms, 512 k-points, spin-polarised): 36 s on 4 vCPUs (AMD EPYC)."]}}